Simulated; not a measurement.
{"formula": "La8CoPd2", "space_group": "C2/m", "property": "electric field gradients and quadrupole couplings", "method": {"name": "r²SCAN", "program": "our DFT code", "known_error": "These runs use our DFT code's usual PAW data, as the ground state did."}, "notes": ["The gradients are for atoms at rest. Vzz is the tensor's principal value of largest size. A coupling is the size of eQVzz/h, for the isotope's tabulated quadrupole moment Q (Stone, IAEA, INDC(NDS)-0833, 2021). A site's number counts its element's sites in the structure's order.", "The gradients are those of the magnetic state, whose order, uneven filling of the orbitals or slight distortion can give a site a gradient or an asymmetry that the structure's symmetry forbids. Where it makes a site's atoms differ, the largest is given. An NQR line leaves out the hyperfine field of that order, which would split it.", "The remaining notes are on the crystal's structure and ground state.", "r²SCAN puts the magnetic metals Cr, Fe and Co too low in energy beside many of their compounds, so one that has been made can seem unstable, most of all where that element is among its competing phases.", "r²SCAN can give a metal moments that are too large, or that the real one lacks, and can choose the wrong order."], "caution": "Some of these results are doubtful; see the notes after them.", "values": {"sites": {"La1": {"Vzz_1e21_V_per_m2": 9.36, "asymmetry": 0.06, "isotope": "139La", "quadrupole_coupling_size_MHz": 46.6, "highest_NQR_line_MHz": 9.99}, "La2": {"Vzz_1e21_V_per_m2": -3.87, "asymmetry": 0.28, "isotope": "139La", "quadrupole_coupling_size_MHz": 19.3, "highest_NQR_line_MHz": 4.1}, "La3": {"Vzz_1e21_V_per_m2": 4.15, "asymmetry": 0.41, "isotope": "139La", "quadrupole_coupling_size_MHz": 20.7, "highest_NQR_line_MHz": 4.35}, "La4": {"Vzz_1e21_V_per_m2": -8.59, "asymmetry": 0.72, "isotope": "139La", "quadrupole_coupling_size_MHz": 42.8, "highest_NQR_line_MHz": 8.67}, "Co": {"Vzz_1e21_V_per_m2": -8.47, "asymmetry": 0.48, "Vzz_axis": "along a", "isotope": "59Co", "quadrupole_coupling_size_MHz": 86.0, "highest_NQR_line_MHz": 18.0}, "Pd": {"Vzz_1e21_V_per_m2": 9.6, "asymmetry": 0.33, "isotope": "105Pd", "quadrupole_coupling_size_MHz": 153, "highest_NQR_line_MHz": 45.0}}}, "structure": {"cell": {"a": 19.218, "b": 3.957, "c": 9.271, "beta": 94.43}, "sites": [["La", "4i", 0.0939, 0, 0.5377], ["La", "4i", 0.1566, 0, 0.9813], ["La", "4i", 0.2801, 0, 0.6633], ["La", "4i", 0.4904, 0, 0.8089], ["Co", "2a", 0, 0, 0], ["Pd", "4i", 0.3298, 0, 0.2622]], "relaxed_in": "r²SCAN", "starting_structure": "a calculated one from the Alexandria database"}, "ground_state": {"method": "r²SCAN", "program": "our DFT code", "energy_above_hull_meV_per_atom": 42, "magnetic_order": "ferromagnetic", "kind_of_order_is_decided_in_this_method": false}, "notes_on_the_results": {"notes": ["The gradient at Pd is what is left of large parts that cancel. In our repeats of gradients over 0.3 × 10²¹ V/m² that passed our other checks, our DFT code's and VASP's sizes differed by over a quarter at 3 of 36 sites of Pd.", "At La1, La2, La3, La4 and Pd, a coarser mesh of k-points may change the gradient by up to a quarter, or by 0.04 × 10²¹ V/m² where it is small."]}, "run_times": {"this_property": ["Our DFT code, r²SCAN single point with electric field gradients (11 atoms, 576 k-points, spin-polarised): 8.6 min on 16 vCPUs (Intel Xeon).", "Our DFT code, r²SCAN single point with electric field gradients on a coarser k-mesh as a check (11 atoms, 270 k-points, spin-polarised): 2.7 min on 16 vCPUs (Intel Xeon).", "Together these used 3.0 vCPU-hours."]}}